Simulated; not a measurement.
{"series": "Pd on Y's site in different crystals", "what_changes": "the host, in order of its band gap", "about": "These values are gathered from the members' own records, and the series may have further members that aren't given here. A pair of members is compared in the methods that have both. The methods disagree on it if two put it in opposite orders, each by more than any stated margin, and it's otherwise too close to tell if one is within that margin. Signs are counted likewise. A percentage is null where the mean size is within the margin. Agreement between methods doesn't show that they're right.", "quantities": [{"quantity": "the donor level, at which it stops being positive, in eV below the conduction-band bottom", "methods_and_checks": ["Each member is one guest atom in a supercell at one k-point, corrected for the cell's size, and usually by a larger cell in r²SCAN, which in narrow gaps has four. With VASP its structures were searched for in PBEsol and relaxed in r²SCAN, with rVV10 where that is named. The hybrids HSE06 and DD-RSH-CAM, in our DFT code, start mainly from those and from each other's, and r²SCAN's levels are set against HSE06's band edges, so the three aren't independent. Spin–orbit coupling is left out. Where an element has several sites, members may be on different ones. A value that isn't settled is left out, and the members' own records have further doubts. On 104 measured levels r²SCAN was 14% of the gap off on average, which passed our mark. It missed on 3d metals on a site and in Ge. On 105 measured levels HSE06 was 13% of the gap off on average, which passed our mark. It missed on 3d metals on a site, on interstitials and in Ge. On 98 measured levels DD-RSH-CAM was 16% of the gap off on average, which passed our mark. It missed on 3d metals on a site, on interstitials, in Ge, on single acceptors, on interstitial hydrogen and on 3d metals. The tests of the method as it's run here weren't blind: the calculation, and our rules for which values count, were refined after results on those cases had been seen, though nothing was fitted to them. In earlier blind tests against measurement, all three passed our mark on hydrogen and missed it on single donors, and r²SCAN passed it on 3d metals and missed it on single acceptors. A level in the gap is never negative, so the tally of signs says nothing here."], "members": [{"member": "YAl3N4 (Cm)", "r²SCAN": 2.28, "HSE06": 2.55, "DD-RSH-CAM": 2.88}, {"member": "Y2O3 (Ia-3)", "r²SCAN": 3.25, "HSE06": 3.46, "DD-RSH-CAM": 4.25}, {"member": "Y3Al5O12 (Ia-3d)", "r²SCAN": 4.67, "HSE06": 5.0, "DD-RSH-CAM": 5.81}, {"member": "YOF (R-3m)", "note": "It isn't settled in DD-RSH-CAM.", "r²SCAN": 4.98, "HSE06": 5.29}], "agreement": {"margin": 0.05, "all methods": {"on_each_member's_sign": {"agree": 4, "disagree": 0}, "on_each_pair's_order": {"agree": 6, "disagree": 0}}, "HSE06 against r²SCAN": {"on_each_member's_sign": {"agree": 4, "disagree": 0}, "on_each_pair's_order": {"agree": 6, "disagree": 0}, "mean_difference": 0.28, "mean_absolute_difference_as_percent_of_the_mean_size": 7.4, "mean_absolute_difference_in_changes_between_members_as_percent_of_their_mean_size": 4.2}, "DD-RSH-CAM against r²SCAN": {"on_each_member's_sign": {"agree": 3, "disagree": 0}, "on_each_pair's_order": {"agree": 3, "disagree": 0}, "mean_difference": 0.913, "mean_absolute_difference_as_percent_of_the_mean_size": 26.9, "mean_absolute_difference_in_changes_between_members_as_percent_of_their_mean_size": 22.6}}}, {"quantity": "the acceptor level, at which it turns negative, in eV above the valence-band top", "methods_and_checks": ["Each member is one guest atom in a supercell at one k-point, corrected for the cell's size, and usually by a larger cell in r²SCAN, which in narrow gaps has four. With VASP its structures were searched for in PBEsol and relaxed in r²SCAN, with rVV10 where that is named. The hybrids HSE06 and DD-RSH-CAM, in our DFT code, start mainly from those and from each other's, and r²SCAN's levels are set against HSE06's band edges, so the three aren't independent. Spin–orbit coupling is left out. Where an element has several sites, members may be on different ones. A value that isn't settled is left out, and the members' own records have further doubts. On 104 measured levels r²SCAN was 14% of the gap off on average, which passed our mark. It missed on 3d metals on a site and in Ge. On 105 measured levels HSE06 was 13% of the gap off on average, which passed our mark. It missed on 3d metals on a site, on interstitials and in Ge. On 98 measured levels DD-RSH-CAM was 16% of the gap off on average, which passed our mark. It missed on 3d metals on a site, on interstitials, in Ge, on single acceptors, on interstitial hydrogen and on 3d metals. The tests of the method as it's run here weren't blind: the calculation, and our rules for which values count, were refined after results on those cases had been seen, though nothing was fitted to them. In earlier blind tests against measurement, all three passed our mark on hydrogen and missed it on single donors, and r²SCAN passed it on 3d metals and missed it on single acceptors. A level in the gap is never negative, so the tally of signs says nothing here."], "members": [{"member": "YAl3N4 (Cm)", "r²SCAN": 2.05, "HSE06": 1.81, "DD-RSH-CAM": 2.22}, {"member": "Y2O3 (Ia-3)", "r²SCAN": 2.69, "HSE06": 2.47, "DD-RSH-CAM": 2.94}, {"member": "Y3Al5O12 (Ia-3d)", "r²SCAN": 2.65, "HSE06": 2.34, "DD-RSH-CAM": 2.99}, {"member": "YOF (R-3m)", "r²SCAN": 1.78, "HSE06": 1.57, "DD-RSH-CAM": 2.58}], "agreement": {"margin": 0.05, "all methods": {"on_each_member's_sign": {"agree": 4, "disagree": 0}, "on_each_pair's_order": {"agree": 4, "disagree": 1, "too_close_to_tell": 1}}, "HSE06 against r²SCAN": {"on_each_member's_sign": {"agree": 4, "disagree": 0}, "on_each_pair's_order": {"agree": 5, "disagree": 0, "too_close_to_tell": 1}, "mean_difference": -0.245, "mean_absolute_difference_as_percent_of_the_mean_size": 10.7, "mean_absolute_difference_in_changes_between_members_as_percent_of_their_mean_size": 9.6}, "DD-RSH-CAM against r²SCAN": {"on_each_member's_sign": {"agree": 4, "disagree": 0}, "on_each_pair's_order": {"agree": 4, "disagree": 1, "too_close_to_tell": 1}, "mean_difference": 0.39, "mean_absolute_difference_as_percent_of_the_mean_size": 17.0, "mean_absolute_difference_in_changes_between_members_as_percent_of_their_mean_size": 59.5}}}, {"quantity": "formation energy from the elements at 0 K, with the Fermi level in mid-gap, in eV", "methods_and_checks": ["The guest comes from its element at 0 K, and any atom that it replaces returns to its own, so no compound limits their chemical potentials. The Fermi level is in the middle of HSE06's gap, and each method has its own lowest charge there. The elements have r²SCAN's structures and magnetic orders in each method, but for weak moments and moves worth under 0.05 eV, and any change that r²SCAN found in a larger supercell is added in each. Unless it's noted otherwise, the r²SCAN and rev-vdW-DF2 values are VASP's, shifted by our DFT code's difference from it on single points in r²SCAN. The HSE06 value comes from the same code and supercells as its levels, with no dispersion forces. The rev-vdW-DF2 value comes from single points in VASP on r²SCAN's structures and spins, at each charge within 0.5 eV of the lowest in r²SCAN. HSE06's and rev-vdW-DF2's formation energies haven't been checked against measurements."], "members": [{"member": "YAl3N4 (Cm)", "note": "The charge in mid-gap is 0 in r²SCAN, −1 in HSE06, 0 in rev-vdW-DF2. HSE06's value rests on elemental Pd and Y, and a hybrid is poorly suited to a metal with partly filled d bands.", "r²SCAN": 5.5, "HSE06": 5.46, "rev-vdW-DF2": 5.4}, {"member": "Y2O3 (Ia-3)", "note": "The charge in mid-gap is −1 in r²SCAN, −1 in HSE06, 0 in rev-vdW-DF2. HSE06's value rests on elemental Pd and Y, and a hybrid is poorly suited to a metal with partly filled d bands.", "r²SCAN": 9.36, "HSE06": 9.1, "rev-vdW-DF2": 9.3}, {"member": "Y3Al5O12 (Ia-3d)", "note": "HSE06's value rests on elemental Pd and Y, and a hybrid is poorly suited to a metal with partly filled d bands.", "r²SCAN": 10.11, "HSE06": 9.75, "rev-vdW-DF2": 10.16}, {"member": "YOF (R-3m)", "note": "HSE06's value rests on elemental Pd and Y, and a hybrid is poorly suited to a metal with partly filled d bands.", "r²SCAN": 9.57, "HSE06": 9.13, "rev-vdW-DF2": 9.3}], "agreement": {"margin": 0.1, "all methods": {"on_each_member's_sign": {"agree": 4, "disagree": 0}, "on_each_pair's_order": {"agree": 5, "disagree": 0, "too_close_to_tell": 1}}, "HSE06 against r²SCAN": {"on_each_member's_sign": {"agree": 4, "disagree": 0}, "on_each_pair's_order": {"agree": 5, "disagree": 0, "too_close_to_tell": 1}, "mean_difference": -0.275, "mean_absolute_difference_as_percent_of_the_mean_size": 3.2, "mean_absolute_difference_in_changes_between_members_as_percent_of_their_mean_size": 9.3}, "rev-vdW-DF2 against r²SCAN": {"on_each_member's_sign": {"agree": 4, "disagree": 0}, "on_each_pair's_order": {"agree": 5, "disagree": 0, "too_close_to_tell": 1}, "mean_difference": -0.095, "mean_absolute_difference_as_percent_of_the_mean_size": 1.4, "mean_absolute_difference_in_changes_between_members_as_percent_of_their_mean_size": 7.1}}}]}